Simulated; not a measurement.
{"material": "A free film of tetragonal (P4₂/nmc) ZrO2 with (110) faces, 12 layers of cations thick, at its crystal's own lattice, bare", "series": ["A free film of tetragonal (P4₂/nmc) ZrO2 with (110) faces, at its crystal's own lattice, bare. What changes is the thickness.", "A free film of a compound in the phase tetragonal (P4₂/nmc) with (110) faces, 12 layers of cations thick, at its crystal's own lattice, bare. What changes is the compound.", "A free film of ZrO2 with faces that come from the fluorite cube's {100}, 12 layers of cations thick, at its crystal's own lattice, bare. What changes is the phase and its face."], "method": "Plane-wave PAW DFT in VASP 6.6.1, with static nuclei and a 600 eV cutoff, on a neutral periodic film of Zr24O48 with 14 Å of vacuum and a dipole correction. It was cut from the crystal's r²SCAN+rVV10 structure (indexed on a cell of 3.595, 3.595 and 5.204 Å at 90.0°, 90.0° and 90.0°), with a face of 5.084 × 5.204 Å at 90.0°. Energies are on a 2×2 k-mesh that is shifted off Γ. Levels are on a 2×2 one with Γ, which can miss a band's edge, and so are HSE06's energies, as differences from r²SCAN+rVV10's. One-shot HSE06 is HSE06's energy and levels on r²SCAN+rVV10's orbitals, without self-consistency. There is no vibrational energy, substrate or electrode. The learned potential PET-MAD, with an electrostatic term of ours, relaxed 150 arrangements of a face on 1 cut between the layers of cations, with the inside held, and then 25 whole films. It also relaxed 11 starts made from the forms that like films take at another thickness or strain, in a smaller cell or in a like compound. With steps from PET-MAD, r²SCAN+rVV10 relaxed 5 structures, and this is the lowest that keeps the phase. The others ended +0.00, +0.02, -0.50 and -1.88 eV from it. No larger cell was searched, and no other phase unless this film or a like one fell into it. Every atom was free, with no symmetry. The other functionals' values are single points on that structure and on its crystal's. By our own marks, a film keeps its phase if at most a twentieth of its middle layers' bonds break, as few are new, and as vectors they lie within 0.3 Å of the crystal's on average, and keep 40% of the differences between their lengths. A bond that moves by over 1.2 Å counts as broken. Though it passes these marks, we count 1 of its relaxed structures as having left the phase, since another phase seems to have grown in from a face: in a layer over 4.8 Å deep, a bond is broken for each cation, and the bonds lie over 0.3 Å from the crystal's on average.", "known_errors": ["r²SCAN+rVV10's bare surface energies, as means over Wulff shapes, against 17 measured on oxides, nearly all by calorimetry on powders: 28% off on average (our mark is 25%), and 7 are too large in size; the changes between them are 79% off (mark 50%), and 37 of 49 go the right way. This missed our marks. The measurements disagree too: monoclinic ZrO2 has 3.45 J/m² by its heat of solution (Radha et al., 2009), and 1.93 by that of adsorbing water (Drazin and Castro, 2015).", "r²SCAN+rVV10's shifts of the outer atoms, against 18 from diffraction on TiO2, Al2O3, MgO and ZnO: 64% off on average (our mark is 40%), and 12 are too large in size; 16 of 18 have the right sign. This missed our marks.", "The crystals' ionisation energies in HSE06, one-shot or self-consistent, against 9 from photoemission on oxides and GaN: 7% off on average (our mark is 10%), and 3 are too large in size; the changes between them are 71% off (mark 50%), and 24 of 27 go the right way. This missed our marks.", "A search with twice the effort, from another seed, found a lower form, by over 0.02 J/m², in 0 of 40 bare films that keep their phase. The largest gain was 0.00 J/m², or 0% of their mean surface energy.", "The records give the forms so found, but a film with no such start may have missed as much.", "In PBEsol, Quantum ESPRESSO's energies for each area differ from VASP's by 1.1% on average, in 82 of our bare films.", "On average over the 319 of our bare ZrO2 films that had both, one-shot HSE06 differs from self-consistent HSE06 by 0.2% in the energy for each area, +0.05 eV (+0.6%) in the ionisation energy and +0.12 eV (+2.4%) in the gap."], "doubts": ["Some of these results are doubtful; see the notes after them."], "thickness_at_the_crystal's_density_nm": 3.05, "r²SCAN+rVV10_phase": "Of the 80 bonds that its middle has as cut, it has broken 0, and it has made 0 new. As vectors they lie 0.09 Å from the crystal's, and have 93% of the differences between their lengths. The coordination there is 6.7. So it keeps its phase. It is only metastable, as another film that was found lies 1.88 eV a cell (78 meV per cation) lower in r²SCAN+rVV10, at the same lattice. Of the 80 bonds that that one's middle has as cut, it has broken 15, and it has made 0 new. As vectors they lie 0.82 Å from the crystal's, and have 68% of the differences between their lengths. The coordination there is 6.7. So it has left its phase, as it was cut. Of the compound's crystals that we calculated, each turned and strained to fit, the nearest to its middle is monoclinic (P2₁/c), with the atoms a root-mean-square 0.04 Å off, and the next is non-polar orthorhombic (Pbcn), at 0.39 Å.", "energies": {"about": "The film's energy over that of its crystal, for the area of its two faces, so it's their mean.", "surface_energy_J_per_m2": {"r²SCAN+rVV10": 1.976, "r²SCAN": 1.696, "PBEsol": 1.669, "LDA": 2.037, "one-shot HSE06": 1.596, "spread_as_percent_of_the_main_value": 22}, "the_compound's_usual_phase": "monoclinic (P2₁/c)", "the_film's_energy_over_that_phase's_crystal_meV_per_cation": {"r²SCAN+rVV10": 332.8, "r²SCAN": 313.1, "PBEsol": 308.2, "LDA": 335.0, "one-shot HSE06": 316.3}, "its_own_crystal's_part_of_that_meV_per_cation": {"r²SCAN+rVV10": 60.9, "r²SCAN": 79.8, "PBEsol": 78.7, "LDA": 54.7, "one-shot HSE06": 96.6}}, "r²SCAN+rVV10_stress": {"about": "The film's stress beyond its crystal's, as the mean of its two faces. It's positive where a face would shrink, and x is along the cell's first axis.", "surface_stress_N_per_m": {"xx": 3.68, "yy": 9.9, "xy": 0.09}}, "levels_eV": {"the_top's_vacuum_over_the_bottom's": {"r²SCAN+rVV10": 0.01, "r²SCAN": 0.01, "PBEsol": 0.01, "LDA": 0.01}, "about_the_edges": "Against the vacuum beside each face. The film's own edges are its last filled and first empty levels, wherever in the film they lie. The crystal's edges are those of the bulk, placed by the mean potential at the middle layers' cations, so they leave out surface states and confinement.", "the_film's_own_edges": {"r²SCAN+rVV10": {"top": {"ionisation_energy": 7.47, "electron_affinity": 3.57}, "bottom": {"ionisation_energy": 7.46, "electron_affinity": 3.56}, "gap": 3.9}, "one-shot HSE06": {"top": {"ionisation_energy": 8.23, "electron_affinity": 3.12}, "bottom": {"ionisation_energy": 8.23, "electron_affinity": 3.11}, "gap": 5.11}}, "the_crystal's_edges": {"r²SCAN+rVV10": {"top": {"ionisation_energy": 8.05, "electron_affinity": 3.47}, "bottom": {"ionisation_energy": 8.04, "electron_affinity": 3.46}, "gap": 4.58}, "one-shot HSE06": {"top": {"ionisation_energy": 8.77, "electron_affinity": 2.98}, "bottom": {"ionisation_energy": 8.76, "electron_affinity": 2.97}, "gap": 5.79}}}, "r²SCAN+rVV10_structure": {"about": "Coordinations are Hoppe's effective ones, with their weighted bond lengths. An anion's charge is Bader's, with its hydrogens'. A face's anions are those down to 1.2 Å under its outer layer of cations.", "space_group_within_0.05_A": "P2_1", "its_cut_leaves_two_like_faces": true, "the_crystal": {"coordination": 6.7, "bond_A": 2.156, "bader_charge_e": 2.69, "anions": ["8 O on 4 cations at 2.23 Å, -1.34 e"]}, "layers_of_cations_from_the_top": {"coordination": [4.7, 6.0, 6.7, 6.8, 6.7, 6.7, 6.7, 6.7, 6.8, 6.7, 6.0, 4.7], "bond_A": [2.059, 2.133, 2.171, 2.17, 2.163, 2.157, 2.157, 2.163, 2.17, 2.171, 2.132, 2.059], "bader_charge_e": [2.6, 2.67, 2.69, 2.69, 2.68, 2.68, 2.68, 2.68, 2.69, 2.69, 2.67, 2.6]}, "spacings_between_them_A": [2.668, 2.586, 2.565, 2.554, 2.546, 2.544, 2.546, 2.554, 2.565, 2.586, 2.672], "their_changes_from_the_crystal's_percent": [5.0, 1.8, 0.9, 0.5, 0.2, 0.1, 0.2, 0.5, 0.9, 1.7, 5.1], "each_face's_anions_and_any_foreign_ones_inside": {"top": ["2 O on 2 cations at 2.04 Å, -1.27 e", "2 O on 3 cations at 2.13 Å, -1.34 e"], "bottom": ["2 O on 2 cations at 2.04 Å, -1.27 e", "2 O on 3 cations at 2.12 Å, -1.34 e"]}, "cell_A": [[5.084, 0.0, 0.0], [0.0, 5.204, 0.0], [0.0, 0.0, 44.2]], "fractional_positions": {"O": "0.7865 0.8134 0.8419; 0.2871 0.3116 0.8417; 0.7758 0.3016 0.8009; 0.2731 0.7952 0.8002; 0.7569 0.7783 0.7826; 0.2543 0.2706 0.7824; 0.7330 0.2621 0.7382; 0.2386 0.7418 0.7379; 0.7320 0.7589 0.7254; 0.2369 0.2405 0.7253; 0.7244 0.2233 0.6780; 0.2416 0.7776 0.6779; 0.2367 0.2789 0.6686; 0.7293 0.7223 0.6686; 0.7263 0.2912 0.6183; 0.2400 0.7104 0.6182; 0.2391 0.2053 0.6123; 0.7273 0.7964 0.6123; 0.7297 0.2045 0.5590; 0.2371 0.7968 0.5589; 0.2365 0.3031 0.5563; 0.7303 0.6980 0.5562; 0.2335 0.1965 0.5001; 0.7335 0.2983 0.5000; 0.7335 0.8048 0.5000; 0.2334 0.7029 0.5000; 0.2306 0.3028 0.4438; 0.7368 0.6979 0.4438; 0.7375 0.2043 0.4411; 0.2300 0.7964 0.4411; 0.2277 0.2047 0.3878; 0.7396 0.7955 0.3878; 0.7405 0.2905 0.3818; 0.2267 0.7098 0.3817; 0.2297 0.2786 0.3315; 0.7370 0.7224 0.3315; 0.7421 0.2236 0.3221; 0.2249 0.7776 0.3220; 0.7376 0.7599 0.2747; 0.2332 0.2423 0.2747; 0.7398 0.2586 0.2621; 0.2338 0.7387 0.2618; 0.7563 0.7289 0.2177; 0.2591 0.2213 0.2175; 0.7763 0.2031 0.1998; 0.2787 0.6968 0.1991; 0.7907 0.6859 0.1583; 0.2901 0.1841 0.1581", "Zr": "0.5440 0.5692 0.8213; 0.0444 0.0672 0.8210; 0.9813 0.5020 0.7613; 0.4803 0.9991 0.7602; 0.9835 0.0008 0.7027; 0.4834 0.5008 0.7018; 0.4833 0.0007 0.6443; 0.9834 0.5009 0.6441; 0.4835 0.5006 0.5868; 0.9836 0.0006 0.5860; 0.4837 0.0006 0.5293; 0.9837 0.5006 0.5283; 0.4837 0.5005 0.4717; 0.9839 0.0003 0.4708; 0.4839 0.0002 0.4141; 0.9838 0.5002 0.4132; 0.4839 0.5001 0.3559; 0.9838 0.0002 0.3558; 0.9843 0.5000 0.2983; 0.4845 0.9998 0.2974; 0.9813 0.0015 0.2399; 0.4822 0.4987 0.2388; 0.5484 0.9301 0.1790; 0.0480 0.4281 0.1787"}}, "notes_on_the_results": {"doubts": ["Any faces with which it leaves its phase are passed over, so its faces needn't be those that it has at other thicknesses.", "No barrier towards the lower film was calculated, so this one may only rest on a shoulder on the way there."]}, "run_times": ["a crystal's r²SCAN+rVV10 relaxation in VASP, with steps from PET-MAD, 10 runs (12 to 24 atoms): 274 to 1,537 s each on 16 vCPUs (AMD EPYC, Intel Xeon).", "a search of the faces with the learned potential PET-MAD, 2 runs (72 atoms): 289 to 713 s each on 16 vCPUs (Intel Xeon).", "a film's r²SCAN+rVV10 relaxation in VASP, with steps from PET-MAD, 5 runs (72 atoms): 682 to 2,305 s each on 32 vCPUs (AMD EPYC, Intel Xeon).", "relaxations with the learned potential PET-MAD, 2 runs (72 atoms): 83 to 208 s each on 8 vCPUs (AMD EPYC, Intel Xeon).", "a film's single points in VASP, in r²SCAN+rVV10, r²SCAN, PBEsol and the LDA, with Bader's charges by critic2 (72 atoms): 1,598 s on 32 vCPUs (AMD EPYC).", "a film's one-shot HSE06 single point in VASP, after one in r²SCAN+rVV10 (72 atoms): 2,269 s on 16 vCPUs (AMD EPYC).", "a crystal's single points in VASP, in r²SCAN+rVV10, r²SCAN, PBEsol and the LDA, with Bader's charges by critic2 (12 atoms): 221 s on 8 vCPUs (AMD EPYC).", "a crystal's one-shot HSE06 single point in VASP, after one in r²SCAN+rVV10, 3 runs (12 atoms): 158 to 197 s each on 8 vCPUs (AMD EPYC).", "a crystal's single points in VASP, in r²SCAN+rVV10, r²SCAN, PBEsol and the LDA, with Bader's charges by critic2, 2 runs (12 atoms): 155 to 179 s each on 16 vCPUs (AMD EPYC).", "a crystal's r²SCAN+rVV10 relaxation in VASP, with steps from PET-MAD, 2 runs (12 atoms): 330 to 446 s each on 8 vCPUs (Intel Xeon)."]}